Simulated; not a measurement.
{"formula": "Ga2SiF6", "space_group": "Pnnm", "property": "relaxed structure and formation energy", "method": {"name": "r²SCAN", "program": "dft", "known_error": "On oxides and halides in our tests, it missed measured formation enthalpies by 0.07 eV per atom and volumes by 1% on average. Its competing phases and elements may have used any of our builds. Put on one zero, their energies agreed within 0.13 meV per atom in nine of ten, but about one magnetic run in fifty ended in another state."}, "notes": ["The hull is built from a list of measured and predicted phases of these elements, in the same method. Most of those were relaxed by a learned potential and then loosely by DFT, which in a few left the potential's cell as it was.", "A label such as F1 counts that element's sites, in the structure's order.", "The formation energy is relative to α-Ga, diamond Si and F₂ molecules.", "The gap of a halide in r²SCAN is typically 25 to 35% too narrow, by our tests."], "values": {"formation_energy_eV_per_atom": -2.634, "energy_above_hull_meV_per_atom": 104, "cohesive_energy_eV_per_atom": 4.37, "band_gap_eV": 4.31, "gap_is_direct": false, "least_direct_gap_eV": 4.43, "density_g_per_cm3": 3.05, "volume_Å3_per_atom": 17.02, "magnetic_order": "none", "dimensions_of_bonding": 3, "is_polar": false, "nearest_neighbours_Å": {"Si–F": 1.7, "Ga–F": 2.28}, "neighbours": {"Ga": "3 F (2 at 2.28 and 1 at 2.30 Å) [GaF₃ trigonal pyramid]", "Si": "6 F at 1.70 Å [SiF₆ octahedron]", "F1": "1 Si at 1.70 Å and 1 Ga at 2.30 Å (Si–F–Ga 124°)", "F2": "1 Si at 1.70 Å and 1 Ga at 2.28 Å (Si–F–Ga 124°)"}, "shortest_distances_of_other_pairs_Å": {"Ga–Si": 3.52, "Ga–Ga": 3.6}, "lowest_mixture_of_other_formulas": [{"formula": "SiF4", "space_group": "I-43m", "share_of_atoms": 0.556, "formation_energy_eV_per_atom": -3.381, "structure_is_from": "the Materials Project"}, {"formula": "GaF3", "space_group": "R-3c", "share_of_atoms": 0.296, "formation_energy_eV_per_atom": -2.903, "structure_is_from": "the Materials Project"}, {"formula": "Ga", "share_of_atoms": 0.148}], "energy_above_that_mixture_meV_per_atom": 104}, "structure": {"cell": {"a": 7.27, "b": 7.873, "c": 5.353}, "sites": [["Ga", "4g", 0.4263, 0.2182, 0], ["Si", "2a", 0, 0, 0], ["F", "4g", 0.1108, 0.1902, 0], ["F", "8h", 0.1457, 0.9284, 0.2245]], "relaxed_in": "r²SCAN", "before_relaxation": {"source": "a calculated one from the Alexandria database", "space_group": "P2_1/c", "cell": {"a": 5.482, "b": 7.676, "c": 8.423, "beta": 121.8}, "sites": [["Ga", "4e", 0.2665, 0.0964, 0.7016], ["Si", "2a", 0, 0, 0], ["F", "4e", 0.1372, 0.0917, 0.2161], ["F", "4e", 0.236, 0.6719, 0.5991], ["F", "4e", 0.2527, 0.1132, 0.9769]]}}, "notes_on_the_results": {"notes": ["DFT reaches this structure both by itself and after a learned potential has taken the relaxation's first steps. No distortion of lower symmetry was looked for, except any that an order of spins or orbitals brings, so the crystal may be unstable against one.", "The crystal's relaxation began in space group P2_1/c with 18 atoms in the primitive cell, and ended within 0.03 Å of the higher symmetry of space group Pnnm.", "Through its 3 F, Ga shares corners with 3 Si. Through its 6 F, Si shares corners with 6 Ga.", "Another structure of this formula, one built by analogy with a form of Tl₂SiF₆, in space group Fm-3m, lies 27 meV per atom above the crystal.", "No moments survive from a start with parallel spins.", "The band gap is indirect, from the zone-boundary point k = (0, 0.5, 0.5) to the zone-boundary point k = (0.5, 0, 0.5). The least direct gap lies at the zone-boundary point k = (0.5, 0, 0.5). Here k is in the reciprocal axes of the conventional cell."]}, "run_times": {"relaxation_and_ground_state": ["The learned potential PET-MAD, first guess at the structure, which DFT may not use (18 atoms): 14 s on 4 vCPUs (AMD EPYC).", "r²SCAN single point, 2 runs (18 atoms, 36 k-points, spin-polarised): 17 s each on 4 vCPUs (AMD EPYC).", "r²SCAN relaxation, 5 runs (18 atoms): from 6 s (36 k-points, 2 steps) to 14 s (36 k-points, 10 steps) on 16 vCPUs (AMD EPYC), summing to 53 s.", "r²SCAN single point with band energies, 2 runs (18 atoms, 36 k-points): 8 s (bands at 31 k-points) and 12 s (bands at 99 k-points) on 16 vCPUs (AMD EPYC).", "r²SCAN single point with band energies (18 atoms, 36 k-points, bands at 10 k-points): 11 s on 4 vCPUs (AMD EPYC).", "Together these used 23 vCPU-minutes."]}}